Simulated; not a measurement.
{"formula": "MnPtSbO6", "space_group": "Pc", "property": "infrared spectrum", "method": {"name": "r²SCAN+U (U = 1.7 eV on Mn), from the harmonic vibrations at Γ and the Born charges, with those charges from Berry phases, and with the electronic permittivity in HSE06", "program": "dft", "known_error": "In our tests of r²SCAN on 200 measured infrared and Raman lines of 41 crystals, half of the frequencies were within 1.6% and nine in ten within 7%, soft ones worst, but no intensity was compared with a measurement; none of those tests was on a magnet."}, "notes": ["In our tests HSE06's electronic permittivity was 5% below the measured one in MnO, and 7 to 25% below PBEsol+U's in four oxides.", "By symmetry, the optical modes are 25A′ + 26A″, seen in both Raman and infrared spectra.", "Only a few kinds of bond are examined in naming a mode's motion, so it may also stretch others.", "The lines are at their harmonic, transverse frequencies. Stability away from Γ wasn't calculated. Intensities are areas, averaged over directions and for a mole of the formula as it's written. A relative one has the largest as 100. Brackets give the direction of the field that is absorbed. Only the main shares of the kinetic energy are given.", "The values leave out spin–orbit coupling.", "The remaining notes are on the crystal's structure and ground state.", "In our tests on oxides, the gap in r²SCAN with a U missed measured ones by 0.5 eV on average, and was about as often too wide as too narrow.", "r²SCAN+U can choose the wrong magnetic order, or give one to a crystal that really has none."], "caution": "Some of these results are doubtful; see the notes after them.", "structure": {"cell": {"a": 4.599, "b": 4.603, "c": 10.301, "beta": 114.88}, "sites": [["Mn", "2a", 0, 0.2488, 0], ["Pt", "2a", 0.3324, 0.2391, 0.3342], ["Sb", "2a", 0.665, 0.2629, 0.6681], ["O", "2a", 0.0229, 0.0729, 0.8351], ["O", "2a", 0.3105, 0.4483, 0.5018], ["O", "2a", 0.3619, 0.0401, 0.1679], ["O", "2a", 0.6364, 0.4602, 0.8319], ["O", "2a", 0.6959, 0.0611, 0.5022], ["O", "2a", 0.9728, 0.4272, 0.1634]], "relaxed_in": "r²SCAN+U (U = 1.7 eV on Mn)", "starting_structure": "a guess, made by putting other elements into another crystal's structure, and relaxing or resizing it with learned potentials"}, "values": {"infrared_active_lines": 51, "strongest_line_cm-1": 557, "its_intensity_km_per_mol": 796, "total_intensity_km_per_mol": 6911, "highest_polar_longitudinal_frequency_cm-1": 783, "lines": [{"frequency_cm-1": 98, "symmetry": "A′ (⊥ b)", "relative_intensity": 0, "raman_active": true, "kinetic_energy": "O 91%"}, {"frequency_cm-1": 117, "symmetry": "A″ (∥ b)", "relative_intensity": 0, "raman_active": true, "kinetic_energy": "Sb 44%, Pt 42%"}, {"frequency_cm-1": 119, "symmetry": "A′ (⊥ b)", "relative_intensity": 0, "raman_active": true, "kinetic_energy": "Sb 42%, Pt 36%, O 20%"}, {"frequency_cm-1": 149, "symmetry": "A″ (∥ b)", "relative_intensity": 0, "raman_active": true, "kinetic_energy": "Mn 34%, Pt 32%, Sb 20%"}, {"frequency_cm-1": 151, "symmetry": "A′ (⊥ b)", "relative_intensity": 0, "raman_active": true, "kinetic_energy": "Mn 35%, Pt 33%, Sb 19%"}, {"frequency_cm-1": 169, "symmetry": "A″ (∥ b)", "relative_intensity": 0, "raman_active": true, "kinetic_energy": "Pt 70%"}, {"frequency_cm-1": 193, "symmetry": "A″ (∥ b)", "relative_intensity": 5, "raman_active": true, "kinetic_energy": "O 91%"}, {"frequency_cm-1": 212, "symmetry": "A′ (⊥ b)", "relative_intensity": 11, "raman_active": true, "kinetic_energy": "O 41%, Sb 41%, Pt 17%"}, {"frequency_cm-1": 214, "symmetry": "A″ (∥ b)", "relative_intensity": 4, "raman_active": true, "kinetic_energy": "O 46%, Sb 39%"}, {"frequency_cm-1": 220, "symmetry": "A″ (∥ b)", "relative_intensity": 2, "raman_active": true, "kinetic_energy": "Sb 56%, Pt 19%, O 16%"}, {"frequency_cm-1": 232, "symmetry": "A′ (⊥ b)", "relative_intensity": 7, "raman_active": true, "kinetic_energy": "O 49%, Mn 25%, Pt 20%"}, {"frequency_cm-1": 234, "symmetry": "A″ (∥ b)", "relative_intensity": 6, "raman_active": true, "kinetic_energy": "O 47%, Mn 21%, Pt 21%"}, {"frequency_cm-1": 256, "symmetry": "A″ (∥ b)", "relative_intensity": 0, "raman_active": true, "kinetic_energy": "O 97%"}, {"frequency_cm-1": 268, "symmetry": "A′ (⊥ b)", "relative_intensity": 4, "raman_active": true, "kinetic_energy": "O 34%, Mn 29%, Sb 25%"}, {"frequency_cm-1": 273, "symmetry": "A″ (∥ b)", "relative_intensity": 0, "raman_active": true, "kinetic_energy": "O 45%, Mn 30%, Sb 22%"}, {"frequency_cm-1": 275, "symmetry": "A′ (⊥ b)", "relative_intensity": 6, "raman_active": true, "kinetic_energy": "Sb 41%, Pt 34%, Mn 16%"}, {"frequency_cm-1": 278, "symmetry": "A′ (⊥ b)", "relative_intensity": 4, "raman_active": true, "kinetic_energy": "O 48%, Mn 23%, Sb 16%"}, {"frequency_cm-1": 282, "symmetry": "A″ (∥ b)", "relative_intensity": 10, "raman_active": true, "kinetic_energy": "O 66%, Mn 16%"}, {"frequency_cm-1": 284, "symmetry": "A′ (⊥ b)", "relative_intensity": 6, "raman_active": true, "kinetic_energy": "O 75%, Mn 20%"}, {"frequency_cm-1": 288, "symmetry": "A″ (∥ b)", "relative_intensity": 3, "raman_active": true, "kinetic_energy": "O 59%, Mn 34%"}, {"frequency_cm-1": 303, "symmetry": "A″ (∥ b)", "relative_intensity": 7, "raman_active": true, "kinetic_energy": "Mn 66%, O 21%"}, {"frequency_cm-1": 305, "symmetry": "A′ (⊥ b)", "relative_intensity": 8, "raman_active": true, "kinetic_energy": "O 86%"}, {"frequency_cm-1": 312, "symmetry": "A′ (⊥ b)", "relative_intensity": 26, "raman_active": true, "kinetic_energy": "O 50%, Mn 28%"}, {"frequency_cm-1": 313, "symmetry": "A″ (∥ b)", "relative_intensity": 26, "raman_active": true, "kinetic_energy": "Mn 37%, O 33%, Sb 16%"}, {"frequency_cm-1": 332, "symmetry": "A′ (⊥ b)", "relative_intensity": 2, "raman_active": true, "kinetic_energy": "Mn 70%, Sb 18%"}, {"frequency_cm-1": 338, "symmetry": "A′ (⊥ b)", "relative_intensity": 0, "raman_active": true, "kinetic_energy": "O 95%"}, {"frequency_cm-1": 343, "symmetry": "A″ (∥ b)", "relative_intensity": 0, "raman_active": true, "kinetic_energy": "O 100%"}, {"frequency_cm-1": 479, "symmetry": "A′ (⊥ b)", "relative_intensity": 23, "raman_active": true, "kinetic_energy": "O 97%", "motion": "stretches Mn–O"}, {"frequency_cm-1": 486, "symmetry": "A″ (∥ b)", "relative_intensity": 0, "raman_active": true, "kinetic_energy": "O 93%", "motion": "stretches Mn–O"}, {"frequency_cm-1": 511, "symmetry": "A′ (⊥ b)", "relative_intensity": 81, "raman_active": true, "kinetic_energy": "O 90%", "motion": "stretches Mn–O"}, {"frequency_cm-1": 517, "symmetry": "A″ (∥ b)", "relative_intensity": 2, "raman_active": true, "kinetic_energy": "O 95%", "motion": "stretches Mn–O"}, {"frequency_cm-1": 539, "symmetry": "A″ (∥ b)", "relative_intensity": 0, "raman_active": true, "kinetic_energy": "O 97%", "motion": "stretches Mn–O"}, {"frequency_cm-1": 542, "symmetry": "A′ (⊥ b)", "relative_intensity": 39, "raman_active": true, "kinetic_energy": "O 96%", "motion": "stretches Mn–O"}, {"frequency_cm-1": 557, "symmetry": "A′ (⊥ b)", "relative_intensity": 100, "raman_active": true, "kinetic_energy": "O 90%", "motion": "stretches Sb–O and Mn–O"}, {"frequency_cm-1": 562, "symmetry": "A″ (∥ b)", "relative_intensity": 1, "raman_active": true, "kinetic_energy": "O 95%", "motion": "stretches Sb–O"}, {"frequency_cm-1": 563, "symmetry": "A′ (⊥ b)", "relative_intensity": 46, "raman_active": true, "kinetic_energy": "O 92%", "motion": "stretches Sb–O"}, {"frequency_cm-1": 580, "symmetry": "A′ (⊥ b)", "relative_intensity": 17, "raman_active": true, "kinetic_energy": "O 98%", "motion": "stretches Sb–O"}, {"frequency_cm-1": 589, "symmetry": "A″ (∥ b)", "relative_intensity": 36, "raman_active": true, "kinetic_energy": "O 94%", "motion": "stretches Sb–O"}, {"frequency_cm-1": 594, "symmetry": "A′ (⊥ b)", "relative_intensity": 32, "raman_active": true, "kinetic_energy": "O 94%"}, {"frequency_cm-1": 608, "symmetry": "A″ (∥ b)", "relative_intensity": 48, "raman_active": true, "kinetic_energy": "O 90%", "motion": "stretches Mn–O"}, {"frequency_cm-1": 617, "symmetry": "A″ (∥ b)", "relative_intensity": 22, "raman_active": true, "kinetic_energy": "O 94%", "motion": "stretches Mn–O"}, {"frequency_cm-1": 619, "symmetry": "A′ (⊥ b)", "relative_intensity": 85, "raman_active": true, "kinetic_energy": "O 93%", "motion": "stretches Mn–O"}, {"frequency_cm-1": 632, "symmetry": "A″ (∥ b)", "relative_intensity": 7, "raman_active": true, "kinetic_energy": "O 92%", "motion": "stretches Sb–O"}, {"frequency_cm-1": 633, "symmetry": "A′ (⊥ b)", "relative_intensity": 50, "raman_active": true, "kinetic_energy": "O 97%", "motion": "stretches Sb–O"}, {"frequency_cm-1": 652, "symmetry": "A″ (∥ b)", "relative_intensity": 62, "raman_active": true, "kinetic_energy": "O 87%", "motion": "stretches Mn–O"}, {"frequency_cm-1": 672, "symmetry": "A′ (⊥ b)", "relative_intensity": 31, "raman_active": true, "kinetic_energy": "O 98%", "motion": "stretches Sb–O and Mn–O"}, {"frequency_cm-1": 673, "symmetry": "A″ (∥ b)", "relative_intensity": 19, "raman_active": true, "kinetic_energy": "O 94%", "motion": "stretches Sb–O and Mn–O"}, {"frequency_cm-1": 718, "symmetry": "A′ (⊥ b)", "relative_intensity": 12, "raman_active": true, "kinetic_energy": "O 98%", "motion": "stretches Sb–O"}, {"frequency_cm-1": 727, "symmetry": "A″ (∥ b)", "relative_intensity": 8, "raman_active": true, "kinetic_energy": "O 97%", "motion": "stretches Sb–O"}, {"frequency_cm-1": 773, "symmetry": "A″ (∥ b)", "relative_intensity": 2, "raman_active": true, "kinetic_energy": "O 98%", "motion": "stretches Sb–O"}, {"frequency_cm-1": 773, "symmetry": "A′ (⊥ b)", "relative_intensity": 3, "raman_active": true, "kinetic_energy": "O 98%", "motion": "stretches Sb–O"}]}, "ground_state": {"method": "r²SCAN+U", "program": "dft", "energy_above_hull_meV_per_atom": 16, "magnetic_order": "ferromagnetic"}, "notes_on_the_results": {"notes": ["The second strongest line, at 619 cm⁻¹, is 85% as strong as the strongest, so a small error could make them change places.", "The Born charges, as means over directions and each element's atoms, are 3.68 for Mn, 2.92 for Pt, 5.35 for Sb and −1.99 for O. A line's dipole needn't follow from the mean Born charges, since their principal values run from 2.46 to 4.50 for Mn, from 1.67 to 3.66 for Pt and from −3.27 to −0.86 for O."]}, "run_times": {"this_property": ["r²SCAN+U finite-difference Γ-point phonons with their ground state (18 atoms, 196 k-points, spin-polarised): 40 min on 16 vCPUs (Intel Xeon).", "r²SCAN+U single point with Berry-phase polarisation, 55 runs (18 atoms, 256 k-points, spin-polarised): 34 to 76 s each on 16 vCPUs, summing to 51 min.", "HSE06 single point (18 atoms, 40 k-points, spin-polarised): 4.5 min on 16 vCPUs (Intel Xeon).", "HSE06 DFPT permittivity and Born charges with their ground state (18 atoms, 40 k-points, further k-points of its own for the field's response, spin-polarised): 8.4 min on 32 vCPUs (Intel Xeon).", "Together these used 30 vCPU-hours."]}}